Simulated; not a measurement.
{"formula": "Sn(BF4)2", "space_group": "C2/m", "property": "phonon spectrum", "method": {"name": "harmonic phonons by finite displacements in r²SCAN+rVV10", "program": "Our DFT code for the forces and phonopy 4.13 for the interpolation, with our own scripts for the force constants and sums", "known_error": "In our tests of r²SCAN, 11 of 136 crystals with a measured structure had an imaginary mode, and in 7 crystals whose lowest mode was at 20i to 73i cm⁻¹, VASP's lay within 9 cm⁻¹ of it."}, "notes": ["The force constants are from frozen waves at 6 distinct wavevectors, on a superlattice that is at least 9 Å across.", "The LO–TO splitting is from Born charges and ε∞ found by perturbation theory in our DFT code with r²SCAN.", "The optical frequencies at Γ are without the shift of the longitudinal modes.", "The zone's boundary is listed only where a wave doubles the cell.", "The dispersion's lines are in the reciprocal axes of the conventional cell, and run from Γ up to the wave that doubles the primitive cell. A point with * is interpolated, which is least sure for the lowest branches, and can make a real mode imaginary. At ζ = 0 the longitudinal modes have their shift for that direction. On a superlattice under 10 Å across, a low mode with * can be off by half or more, as one was in our test of HfVGe.", "A negative frequency is an imaginary one.", "Wavevectors q are in the reciprocal axes of the conventional cell.", "The values leave out spin–orbit coupling.", "The remaining notes are on the crystal's structure and ground state.", "The gap of a halide in r²SCAN+rVV10 is typically 25 to 35% too narrow, by our tests."], "caution": "Some of these results are doubtful; see the notes after them.", "structure": {"cell": {"a": 9.381, "b": 4.92, "c": 6.024, "beta": 113.25}, "sites": [["Sn", "2a", 0, 0, 0], ["B", "4i", 0.2057, 0, 0.6922], ["F", "4i", 0.1634, 0, 0.4424], ["F", "4i", 0.3686, 0, 0.8103], ["F", "8j", 0.1459, 0.2293, 0.7634]], "relaxed_in": "r²SCAN+rVV10", "starting_structure": "a calculated one from the Alexandria database"}, "values": {"has_imaginary_modes": true, "most_imaginary_frequency_cm-1": -84, "most_imaginary_at": "q = (1, 0, 1/2)", "highest_frequency_cm-1": 1198, "optical_frequencies_at_gamma_cm-1": [-77, 54, 77, 78, 87, 108, 110, 111, 123, 150, 152, 177, 345, 350, 361, 365, 499, 502, 513, 526, 534, 548, 773, 780, 1012, 1025, 1029, 1041, 1045, 1076], "highest_longitudinal_frequency_at_gamma_cm-1": 1197, "frequencies_at_zone_boundary_cm-1": {"q = (1, 0, 1/2)": [-84, 30, 41, 58, 74, 78, 95, 103, 108, 126, 133, 140, 147, 154, 163, 341, 350, 366, 382, 502, 513, 515, 518, 531, 547, 773, 778, 1021, 1033, 1034, 1035, 1065, 1151], "q = (0, 0, 1/2)": [-77, 34, 37, 38, 62, 95, 97, 101, 108, 133, 135, 136, 138, 160, 178, 332, 351, 363, 381, 502, 510, 516, 517, 538, 546, 774, 778, 1023, 1023, 1031, 1048, 1053, 1195], "q = (1, 0, 0)": [-72, -17, 39, 67, 78, 87, 97, 107, 108, 110, 131, 137, 143, 156, 164, 340, 354, 355, 379, 505, 510, 512, 521, 541, 547, 772, 778, 991, 1021, 1036, 1049, 1089, 1148], "q = (1/2, 1/2, 0)": [-35, 37, 62, 73, 84, 94, 106, 106, 126, 127, 138, 139, 155, 160, 161, 349, 349, 361, 364, 510, 510, 516, 519, 534, 539, 772, 772, 1015, 1033, 1044, 1048, 1078, 1089], "q = (1/2, 1/2, 1/2)": [-10, 37, 59, 76, 88, 95, 105, 109, 119, 132, 136, 148, 157, 159, 172, 344, 354, 354, 380, 505, 511, 518, 521, 532, 534, 771, 772, 1005, 1013, 1040, 1043, 1080, 1137]}, "dispersion_cm-1": {"(ζ, 0, 0)": {"ζ = 0": [-77, 0, 0, 0, 63, 77, 87, 109, 110, 111, 119, 150, 152, 169, 177, 345, 350, 361, 368, 499, 502, 513, 526, 539, 548, 773, 780, 1025, 1029, 1040, 1045, 1076, 1143], "ζ = 5/12*": [-78, 26, 30, 61, 77, 85, 90, 101, 106, 108, 130, 145, 148, 160, 168, 341, 354, 358, 374, 501, 509, 513, 521, 542, 546, 775, 777, 1014, 1024, 1037, 1046, 1083, 1145], "ζ = 1/2*": [-78, 28, 30, 65, 84, 86, 92, 98, 106, 108, 133, 144, 147, 155, 167, 340, 354, 357, 375, 502, 511, 513, 519, 543, 545, 776, 776, 1010, 1023, 1036, 1047, 1084, 1146], "ζ = 1": [-72, -17, 39, 67, 78, 87, 97, 107, 108, 110, 131, 137, 143, 156, 164, 340, 354, 355, 379, 505, 510, 512, 521, 541, 547, 772, 778, 991, 1021, 1036, 1049, 1089, 1148]}, "(0, ζ, 0)": {"ζ = 0": [0, 0, 0, 54, 73, 77, 87, 108, 110, 111, 119, 123, 150, 152, 177, 347, 350, 361, 365, 502, 510, 513, 526, 534, 548, 773, 780, 1012, 1029, 1041, 1045, 1076, 1098], "ζ = 1/2*": [-38, 46, 65, 70, 78, 94, 103, 113, 118, 123, 132, 149, 151, 161, 170, 342, 356, 358, 365, 500, 510, 517, 525, 530, 544, 767, 777, 995, 1043, 1048, 1057, 1066, 1094], "ζ = 1": [-72, -17, 39, 67, 78, 87, 97, 107, 108, 110, 131, 137, 143, 156, 164, 340, 354, 355, 379, 505, 510, 512, 521, 541, 547, 772, 778, 991, 1021, 1036, 1049, 1089, 1148]}, "(0, 0, ζ)": {"ζ = 0": [-77, 0, 0, 0, 64, 77, 87, 109, 110, 111, 121, 150, 152, 177, 209, 345, 350, 361, 368, 499, 502, 513, 526, 534, 548, 774, 780, 1020, 1025, 1029, 1045, 1076, 1197], "ζ = 1/4*": [-76, 20, 24, 47, 54, 68, 99, 100, 108, 119, 131, 146, 149, 161, 202, 336, 354, 358, 376, 500, 507, 512, 524, 535, 547, 776, 777, 1022, 1024, 1028, 1047, 1066, 1196], "ζ = 1/2": [-77, 34, 37, 38, 62, 95, 97, 101, 108, 133, 135, 136, 138, 160, 178, 332, 351, 363, 381, 502, 510, 516, 517, 538, 546, 774, 778, 1023, 1023, 1031, 1048, 1053, 1195]}}, "density_of_states": {"bin_width_cm-1": 100, "percent_of_modes": [17, 26, 0, 12, 0, 18, 0, 6, 0, 1, 15, 3], "percent_imaginary": 2.7}, "mean_frequency_cm-1": null, "zero_point_energy_meV_per_atom": null, "vibrational_entropy_J_per_K_mol_atoms": null, "isochoric_heat_capacity_J_per_K_mol_atoms": null}, "ground_state": {"method": "r²SCAN+rVV10", "program": "our DFT code", "energy_above_hull_meV_per_atom": 0, "magnetic_order": "none"}, "notes_on_the_results": {"notes": ["There are imaginary modes at 6 of the 6 wavevectors that were calculated. The lowest calculated mode is 84i cm⁻¹ at q = (1, 0, 1/2). It has 50% of its kinetic energy on F and 49% on Sn, and moves the atoms mostly along b. F moves furthest. So the crystal would distort at 0 K, unless zero-point motion prevents it. Heat can make such a structure stable, which harmonic phonons can't show.", "The sums over the modes don't count as values, since they need every mode to be real. With every imaginary mode, which is 2.7% of all, taken as a real one of the same size, the sums over the zone give a mean frequency of 424 cm⁻¹, a zero-point energy of 78.8 meV per atom, and at 298 K an entropy of 24.2 and a heat capacity of 17.5 J/(K·mol of atoms). The lowest gap in the spectrum runs from 214 to 332 cm⁻¹."]}, "run_times": {"this_property": ["Our DFT code, r²SCAN+rVV10 single point, 23 runs (11 atoms, 96 k-points): 11 to 22 s each on 4 vCPUs, summing to 5.3 min.", "Our DFT code, r²SCAN+rVV10 single point, 69 runs (22 atoms, 48 k-points): 7 to 12 s each on 16 vCPUs (AMD EPYC), summing to 10 min.", "Our DFT code, r²SCAN DFPT permittivity and Born charges with their ground state (11 atoms, 72 k-points, further k-points of its own for the field's response): 7 s on 16 vCPUs (AMD EPYC).", "phonopy, phonon spectrum and thermal properties from given force constants (11 atoms): 17 s on 4 vCPUs (Intel Xeon).", "phonopy, phonon density of states from given force constants (11 atoms): 8 s on 4 vCPUs (Intel Xeon).", "phonopy, phonon dispersion from given force constants (11 atoms): 1 s on 4 vCPUs (Intel Xeon).", "Together these used 3.1 vCPU-hours."]}}